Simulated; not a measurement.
{"property": "core-level binding energies and their shifts (XPS)", "surface": "bare β-Si₃N₄(10-10)", "species": "SiCl4 (silicon tetrachloride), after a reaction on the surface. It is split into Cl2Si (bonded to the surface's N) and 2 × Cl (bonded to the surface's Si). Within the adsorbate 2 Si–Cl bonds opened. Within the slab 2 Si–N bonds opened.", "structure_from": "r²SCAN+rVV10 in our DFT code relaxed it, after a search with a learned potential. That search was for the whole adsorbate and met this product on the way, so other products may lie lower, and the barrier to it wasn't calculated. In that functional it lies at -6.64 eV from the clean slab and the free adsorbate.", "series": ["Core levels of the products of the adsorption of the chlorosilanes on bare β-Si₃N₄(10-10), changing the number of Cl", "Core levels of the products of the adsorption of the compounds MCl4 on bare β-Si₃N₄(10-10), changing the central atom M"], "slab": "The slab was cut from the bulk crystal, with six planes of Si. Its lowest layers are held at the bulk's places, and their cut bonds are capped with H. Its top was annealed with the learned potential PET-MAD-S 1.6, and r²SCAN+rVV10 then chose among several forms. Here its cell has 37 Si, 48 N, 12 H and 4 Cl in all, on 1.32 nm², which makes 0.76 of the added species per nm². This is the cleaved face, on which half of the threefold Si atoms have sunk towards a fourth N. It has states in the gap.", "definition": "A binding energy is the energy that takes one electron out of that atom's core shell, with the other electrons relaxed and the nuclei held, as in the main line of an X-ray photoelectron spectrum (XPS). It counts from the clean face's vacuum level, with the substrate's own lines held where they are on the clean face, as spectra are aligned in practice. A measured spectrum counts from the sample's Fermi level, and so lies several eV lower, so it's the distances between the lines here, the substrate's included, that compare with one. A shift is this line less the other, so that a positive one is a higher binding energy. Its initial-state part is the change in the depth of the shell's Kohn–Sham level without a hole, and its final-state part is the rest, which is negative where the hole is better screened. Satellites, multiplets and vibrations are left out.", "method": "Plane-wave PAW DFT in VASP 6.6.1, in r²SCAN, HSE06 and PBEsol, all on that one structure, with a cutoff of 450 eV, real-space projectors, Gaussian smearing of 0.05 eV, the Γ point, and the Coulomb kernel cut off across the vacuum. The PAW files are Si_GW, N_GW, H and Cl_GW. Each energy is the difference of two self-consistent total energies, with and without the hole (ΔSCF). The hole is spherical and has no spin, and the rest of the core is frozen. The runs have no spin. The electron leaves the slab. Our own classical correction turns the thin slab, with a hole in every cell, into a thick solid with one hole. It treats the hole as a charge in a layered dielectric (after Komsa and Pasquarello, Phys. Rev. Lett. 110, 095505, 2013), whose permittivity is the slab's own answer to a field in r²SCAN. With a hole the bands' fillings are held, with few or no empty bands, so VASP's warnings of too few bands and of their order are expected. The energy is minimised until a step gains under 3 meV, or for at most 16 steps (twice, if those still gain over 30), in PBEsol from the ground state's orbitals, and then in each other functional from the last one's. That aims at the state which grows out of the ground state, though where the hole pulls an empty level down, electrons can drift into it. Charges are Bader's, from critic2, and count the hole's own. They're only a rough guide to a shift, since a hole makes its atom's basin swell, and the border between two atoms of one element moves easily. So a species' gain of Bader electrons overstates what the hole draws from the slab, most of all where its atom is bonded to the surface. A bond here is a distance within about 0.4 Å of the sum of two covalent radii.", "scale": "The calculation gives only differences, so each functional is made to match one measured line of each element, which no shift depends on: Si 2p3/2 at 107.1 eV in SiH4 gas (our estimate from the 107.3 eV that Ozaki et al., 2016 give for Si 2p, which we take for the doublet's centre); Cl 2p3/2 at 207.39 eV in HCl gas (as given by Beach, 1985); N 1s at 405.52 eV in NH3 gas (as given by Jana and Herbert, 2023).", "known_errors": "Our lab check was on OH, water and small molecules on oxides, half of them on TiO₂. r²SCAN missed 14 measured shifts between two lines of one element in one sample by 0.30 eV on average, or 11% of their mean size (HSE06 by 0.31 eV and PBEsol by 0.29 eV), and by 1.1 at most, and had the right sign in 14 of the 14 of 0.2 eV or more. It missed 4 distances between lines of unlike elements by 0.34 eV on average, or 0.16% (HSE06 by 0.26 eV and PBEsol by 0.53 eV), and by 0.5 at most. That met our own marks. It had no case like this one, with such a species on this sort of substrate, so these values' errors may be larger. On the molecules by which we chose the PAW files, r²SCAN's shifts differed on average from those of all-electron PySCF, whose whole core relaxes, by 0.18 eV for Si (7%; 6 molecules; 0.11 eV in the final-state part alone), 0.09 eV for Cl (3%; 7 molecules; 0.03 eV in the final-state part alone) and 0.04 eV for N (1%; 8 molecules; 0.02 eV in the final-state part alone). In tests on a few insulators and semiconductors, a line moved by 0.03 eV on average and 0.16 at most with the holes twice as far apart, at the same coverage (21 holes, in PBEsol); by 0.03 eV on average and 0.10 at most with a thicker slab (9 holes, in PBEsol); by 0.01 eV on average and 0.08 at most with a finer k-mesh (15 holes, in PBEsol); by 0.03 eV on average and 0.13 at most with a cutoff of 600 eV and exact projectors (9 holes, in r²SCAN). Between our thin slabs of one compound, the distance of the substrate's own lines from each other varies by up to about 0.4 eV (0.7 in SrTiO₃). No shift of a surface species from a free molecule was checked against measurements, and such a one also has the error of the face's vacuum level. The lines are for this coverage, and include the field of the species in the other cells. In three PBEsol tests outside metals, a quarter of the coverage moved a line by 0.14 to 0.37 eV, or 14 to 27% of the species' change to the vacuum level. A line also depends on its structure: bonds 0.02 Å shorter moved one molecule's Hf 4f by 0.22 eV.", "substrate": {"about": "Its own lines are of a hole on one atom near the clean slab's middle, which is only 2 Å under its outermost atoms, moved by their initial-state shifts to the mean of that element's atoms there.", "binding_energy_eV": {"Si 2p3/2": {"r²SCAN": 107.39, "HSE06": 107.44, "PBEsol": 107.27}, "N 1s": {"r²SCAN": 403.51, "HSE06": 403.59, "PBEsol": 403.66}}, "standard_deviation_of_those_atoms'_levels_in_r²SCAN_eV": {"Si": 0.34, "N": 0.62}, "electronic_permittivity_in_the_slab's_middle_in_r²SCAN": 3.9, "change_of_the_vacuum_level_from_the_clean_face's_in_r²SCAN_eV": 0.0}, "lines": [{"line": "Si 2p3/2", "atom": "Si1", "which_is": "Si in Cl2Si, bonded to 2 Cl, and to 2 N of the surface", "atoms_like_it_with_itself": 1, "bond_lengths_ang": {"Cl": [2.0, 2.05], "surface N": [1.73, 1.73]}, "height_over_the_clean_face's_outermost_heavy_atom_ang": 1.1, "binding_energy_eV": {"r²SCAN": 108.52, "HSE06": 108.59, "PBEsol": 108.33}, "shifts": [{"from": "the substrate's own line", "eV": {"r²SCAN": 1.13, "HSE06": 1.16, "PBEsol": 1.05}, "initial-state_part_in_r²SCAN_eV": 1.08, "final-state_part_in_r²SCAN_eV": 0.05}, {"from": "free SiCl4's Si bonded to 4 Cl", "eV": {"r²SCAN": -1.68, "HSE06": -1.69, "PBEsol": -1.66}, "initial-state_part_in_r²SCAN_eV": -0.43, "final-state_part_in_r²SCAN_eV": -1.25}], "in_r²SCAN": {"bader_charge_without_and_with_the_hole_e": [2.98, 2.69], "species'_gain_of_bader_electrons_with_the_hole": 0.58, "correction_for_the_hole's_images_already_included_eV": 2.12}}, {"line": "Cl 2p3/2", "atom": "Cl2", "which_is": "Cl, bonded to Si of the surface", "atoms_like_it_with_itself": 2, "bond_lengths_ang": {"surface Si": [2.04]}, "height_over_the_clean_face's_outermost_heavy_atom_ang": 2.5, "binding_energy_eV": {"r²SCAN": 205.26, "HSE06": 205.26, "PBEsol": 205.26}, "shifts": [{"from": "free SiCl4's Cl bonded to Si", "eV": {"r²SCAN": -1.45, "HSE06": -1.46, "PBEsol": -1.44}, "initial-state_part_in_r²SCAN_eV": -0.34, "final-state_part_in_r²SCAN_eV": -1.11}], "in_r²SCAN": {"bader_charge_without_and_with_the_hole_e": [-0.76, 0.03], "species'_gain_of_bader_electrons_with_the_hole": 0.2, "range_of_the_like_atoms'_initial-state_shifts_from_this_one_eV": [0.0, 0.16], "correction_for_the_hole's_images_already_included_eV": 2.24}}, {"line": "Cl 2p3/2", "atom": "Cl3", "which_is": "Cl in Cl2Si, bonded to Si", "atoms_like_it_with_itself": 2, "bond_lengths_ang": {"Si": [2.05]}, "height_over_the_clean_face's_outermost_heavy_atom_ang": 2.3, "binding_energy_eV": {"r²SCAN": 205.7, "HSE06": 205.71, "PBEsol": 205.66}, "shifts": [{"from": "free SiCl4's Cl bonded to Si", "eV": {"r²SCAN": -1.01, "HSE06": -1.01, "PBEsol": -1.03}, "initial-state_part_in_r²SCAN_eV": 0.22, "final-state_part_in_r²SCAN_eV": -1.23}], "in_r²SCAN": {"bader_charge_without_and_with_the_hole_e": [-0.74, 0.02], "species'_gain_of_bader_electrons_with_the_hole": 0.19, "correction_for_the_hole's_images_already_included_eV": 2.22}}, {"line": "N 1s", "atom": "N4", "which_is": "surface N bonded to 2 Si, and to Si of the species", "atoms_like_it_with_itself": 2, "bond_lengths_ang": {"Si": [1.74, 1.75], "species Si": [1.73]}, "height_over_the_clean_face's_outermost_heavy_atom_ang": 0.0, "binding_energy_eV": {"r²SCAN": 403.45, "HSE06": 403.54, "PBEsol": 403.56}, "shifts": [{"from": "the substrate's own line", "eV": {"r²SCAN": -0.07, "HSE06": -0.05, "PBEsol": -0.1}, "initial-state_part_in_r²SCAN_eV": -0.14, "final-state_part_in_r²SCAN_eV": 0.07}], "in_r²SCAN": {"bader_charge_without_and_with_the_hole_e": [-2.28, -1.71], "range_of_the_like_atoms'_initial-state_shifts_from_this_one_eV": [0.0, 0.06], "correction_for_the_hole's_images_already_included_eV": 2.0}}, {"line": "Si 2p3/2", "atom": "Si5", "which_is": "surface Si bonded to 3 N, and to Cl of the species", "atoms_like_it_with_itself": 1, "bond_lengths_ang": {"N": [1.7, 1.71, 1.73], "species Cl": [2.04]}, "height_over_the_clean_face's_outermost_heavy_atom_ang": 0.4, "binding_energy_eV": {"r²SCAN": 107.93, "HSE06": 108.0, "PBEsol": 107.78}, "shifts": [{"from": "the substrate's own line", "eV": {"r²SCAN": 0.54, "HSE06": 0.56, "PBEsol": 0.51}, "initial-state_part_in_r²SCAN_eV": 0.42, "final-state_part_in_r²SCAN_eV": 0.12}], "in_r²SCAN": {"bader_charge_without_and_with_the_hole_e": [3.06, 2.94], "correction_for_the_hole's_images_already_included_eV": 2.04}}, {"line": "Si 2p3/2", "atom": "Si6", "which_is": "surface Si bonded to 3 N, and to Cl of the species", "atoms_like_it_with_itself": 1, "bond_lengths_ang": {"N": [1.68, 1.75, 1.76], "species Cl": [2.05]}, "height_over_the_clean_face's_outermost_heavy_atom_ang": 0.4, "binding_energy_eV": {"r²SCAN": 108.3, "HSE06": 108.37, "PBEsol": 108.12}, "shifts": [{"from": "the substrate's own line", "eV": {"r²SCAN": 0.91, "HSE06": 0.94, "PBEsol": 0.85}, "initial-state_part_in_r²SCAN_eV": 0.84, "final-state_part_in_r²SCAN_eV": 0.07}], "in_r²SCAN": {"bader_charge_without_and_with_the_hole_e": [3.04, 2.87], "correction_for_the_hole's_images_already_included_eV": 2.04}}, {"line": "N 1s", "atom": "N7", "which_is": "surface N bonded to 3 Si", "atoms_like_it_with_itself": 2, "bond_lengths_ang": {"Si": [1.73, 1.77, 1.79]}, "height_over_the_clean_face's_outermost_heavy_atom_ang": -2.0, "binding_energy_eV": {"r²SCAN": 403.41, "HSE06": 403.5, "PBEsol": 403.55}, "shifts": [{"from": "the substrate's own line", "eV": {"r²SCAN": -0.1, "HSE06": -0.09, "PBEsol": -0.11}, "initial-state_part_in_r²SCAN_eV": 0.07, "final-state_part_in_r²SCAN_eV": -0.17}], "in_r²SCAN": {"bader_charge_without_and_with_the_hole_e": [-2.3, -1.73], "range_of_the_like_atoms'_initial-state_shifts_from_this_one_eV": [0.0, 0.23], "correction_for_the_hole's_images_already_included_eV": 1.89}}, {"line": "Si 2p3/2", "atom": "Si8", "which_is": "surface Si bonded to 3 N", "atoms_like_it_with_itself": 1, "bond_lengths_ang": {"N": [1.64, 1.65, 1.68]}, "height_over_the_clean_face's_outermost_heavy_atom_ang": -0.2, "binding_energy_eV": {"r²SCAN": 108.06, "HSE06": 108.25, "PBEsol": 107.91}, "shifts": [{"from": "the substrate's own line", "eV": {"r²SCAN": 0.67, "HSE06": 0.81, "PBEsol": 0.64}, "initial-state_part_in_r²SCAN_eV": 0.69, "final-state_part_in_r²SCAN_eV": -0.02}], "in_r²SCAN": {"bader_charge_without_and_with_the_hole_e": [2.96, 2.79], "correction_for_the_hole's_images_already_included_eV": 1.97}}, {"line": "Si 2p3/2", "atom": "Si9", "which_is": "surface Si bonded to 3 N", "atoms_like_it_with_itself": 1, "bond_lengths_ang": {"N": [1.64, 1.67, 1.67]}, "height_over_the_clean_face's_outermost_heavy_atom_ang": -0.2, "binding_energy_eV": {"r²SCAN": 108.44, "HSE06": 108.65, "PBEsol": 108.27}, "shifts": [{"from": "the substrate's own line", "eV": {"r²SCAN": 1.06, "HSE06": 1.21, "PBEsol": 1.0}, "initial-state_part_in_r²SCAN_eV": 1.1, "final-state_part_in_r²SCAN_eV": -0.04}], "in_r²SCAN": {"bader_charge_without_and_with_the_hole_e": [2.96, 2.78], "correction_for_the_hole's_images_already_included_eV": 1.95}}], "agreement_of_the_functionals": {"shifts_whose_sign_they_agree_on": 8, "shifts_whose_sign_they_disagree_on": 0, "other_shifts_within_0.1_eV_of_zero_in_one_or_more": 2, "their_mean_span": "0.08 eV, or 9% of the shifts' mean size"}, "clean_face's_top_atoms'_binding_energies_in_r²SCAN_eV": ["N bonded to 2 Si, 0.0 Å deep: 400.91", "Si bonded to 3 N, 0.1 Å deep: 108.28", "N bonded to 3 Si, 0.4 Å deep: 403.96", "Si bonded to 4 N, 0.7 Å deep: 106.92", "Si bonded to 4 N, 0.6 Å deep: 108.38", "N bonded to 4 Si, 1.9 Å deep: 404.13"], "structure": {"about": "In Å, with z along the outward normal. The atoms with lines are numbered, and the rest of the species and the slab's nearest atoms follow.", "cell_ang": [[11.558, 0.0, 0.0], [-1.572, 11.451, 0.0], [0.0, 0.0, 19.0]], "atoms": ["Si1 0.00 0.00 0.00", "Cl2 4.68 0.77 1.32", "Cl3 1.07 1.33 1.13", "N4 0.95 -0.90 -1.13", "Si5 4.72 0.98 -0.71", "Si6 -2.52 -2.89 -0.73", "N7 -3.25 0.63 -3.14", "Si8 6.95 -0.87 -1.30", "Si9 -0.26 -4.67 -1.32", "Cl -0.91 -1.07 1.43", "Cl -2.91 -3.36 1.22", "N 5.88 -2.10 -1.49", "N -1.32 -5.91 -1.49", "N 6.34 0.66 -1.22", "N 1.36 -5.05 -1.19", "N -0.83 -3.11 -1.14", "N -3.47 -3.97 -1.59", "N 8.58 -1.25 -1.15", "N 4.22 2.53 -1.22", "N 3.70 -0.17 -1.46", "Si -2.04 -0.16 -2.19", "N -1.03 0.81 -1.13", "Si 2.09 0.15 -1.92", "Si 0.14 -2.03 -2.18", "Si -3.38 0.55 -4.90", "Si -4.22 1.79 -2.17", "N 1.08 -3.15 -3.13", "N 1.86 -0.08 -3.61", "N -2.84 -1.03 -5.35", "Si -0.14 2.05 -1.93", "N -2.34 1.75 -5.57", "N -3.28 2.66 -1.16", "N -5.03 0.87 -5.35", "N -1.03 -1.19 -3.16", "N 1.59 1.83 -1.75"]}, "run_times": ["the ground state of a slab in VASP, in PBEsol and then r²SCAN and then HSE06, with its answer to a field (101 atoms): 611 s on 16 vCPUs (AMD EPYC).", "a core hole of a slab in VASP, in PBEsol and then r²SCAN and then HSE06, 9 runs (101 atoms): 328 to 512 s each on 16 vCPUs (AMD EPYC, Intel Xeon)."]}